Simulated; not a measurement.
{"formula": "NbRuGa", "space_group": "P6_3/mmc", "property": "Mössbauer parameters", "of": {"nucleus": "99Ru"}, "method": {"name": "r²SCAN", "program": "dft", "known_error": "In our tests its isomer shifts missed 11 measured ones by 0.06 mm/s on average, of a range of 1.9."}, "notes": ["The parameters are for atoms at rest. Velocities are for the γ ray of 89.4 keV. The coupling is eQVzz, for the excited level's tabulated quadrupole moment Q of +231 mb (Stone, IAEA, INDC(NDS)-0833, 2021).", "The isomer shift is against Ru metal, from the density at the nucleus by a straight line that is fitted to the measured shifts of 11 sites. Four of those are complex ions, which we calculated in salts of our own choice. We haven't compared this nucleus's calculated couplings with measured ones."], "values": {"sites": {"Ru": {"isomer_shift_mm_per_s": -0.32, "quadrupole_coupling_mm_per_s": 0.28, "Vzz_1e21_V_per_m2": 3.66, "asymmetry": 0, "Vzz_axis": "along c (towards a neighbouring Ga)"}}}, "structure": {"cell": {"a": 4.425, "c": 5.343}, "sites": [["Nb", "2a", 0, 0, 0], ["Ru", "2c", "1/3", "2/3", 0.25], ["Ga", "2d", "1/3", "2/3", 0.75]], "relaxed_in": "r²SCAN", "starting_structure": "a calculated one from the Alexandria database"}, "ground_state": {"method": "r²SCAN", "program": "dft", "energy_above_hull_meV_per_atom": 128, "magnetic_order": "none"}, "notes_on_the_results": {"notes": ["By Löwdin's projections, Ru's d orbitals hold 7.43 electrons, and dxy + dx²−y² − (dxz + dyz)/2 − dz² is −0.07, with z along the axis of Vzz. These counts move charge from anions to cations, so they compare only between sites with like neighbours, and to about 0.03 electron. A positive imbalance makes Vzz more positive, but uneven p orbitals, which aren't counted, often outweigh it."]}, "run_times": {"this_property": ["r²SCAN single point with electric field gradients, 2 runs (6 atoms): 17 s (2,700 k-points) and 35 s (5,415 k-points) on 4 vCPUs (Intel Xeon).", "r²SCAN single point (6 atoms, 1,089 k-points): 23 s on 4 vCPUs (Intel Xeon).", "Together these used 5.0 vCPU-minutes."]}}